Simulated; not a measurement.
{"formula": "Sc2RhAg", "space_group": "P4/mmm", "property": "relaxed structure and formation energy", "method": {"name": "r²SCAN", "program": "dft", "known_error": "On alloys and other crystals with few anions or none in our tests, it missed measured formation enthalpies by 0.05 eV per atom and volumes by 1.5% on average. Its competing phases and elements may have used any of our builds. Put on one zero, their energies agreed within 0.13 meV per atom in nine of ten, but about one magnetic run in fifty ended in another state."}, "notes": ["A learned potential took the relaxation's first steps, and DFT finished it. No distortion of lower symmetry was looked for, except any that an order of spins or orbitals brings, so the crystal may be unstable against one.", "The hull is built from a list of measured and predicted phases of these elements, in the same method. Most of those were relaxed by a learned potential and then loosely by DFT, which in a few left the potential's cell as it was.", "In our tests the cohesive energies of 22 transition metals missed by 0.4 eV per atom on average, and a compound carries its elements' errors in proportion.", "The states at the Fermi level are averaged over about 0.1 eV.", "The formation energy is relative to hcp Sc (ferromagnetic in r²SCAN, unlike the real metal; the moments lower that metal by about 40 meV per Sc atom), fcc Rh and fcc Ag."], "caution": "Some of these results are doubtful; see the notes after them.", "structure": {"cell": {"a": 3.242, "c": 6.939}, "sites": [["Sc", "2g", 0, 0, 0.2299], ["Rh", "1c", 0.5, 0.5, 0], ["Ag", "1d", 0.5, 0.5, 0.5]], "relaxed_in": "r²SCAN", "before_relaxation": {"source": "a calculated one from the Alexandria database", "space_group": "Pmmm", "cell": {"a": 3.214, "b": 3.393, "c": 6.787}, "sites": [["Sc", "2q", 0, 0, 0.2312], ["Rh", "1f", 0.5, 0.5, 0], ["Ag", "1h", 0.5, 0.5, 0.5]]}}, "values": {"formation_energy_eV_per_atom": -0.658, "energy_above_hull_meV_per_atom": 12, "cohesive_energy_eV_per_atom": 4.75, "band_gap_eV": 0.0, "states_at_fermi_level_per_eV_per_atom": 0.69, "unenhanced_sommerfeld_coefficient_mJ_per_K2_per_mol_of_atoms": 1.62, "density_g_per_cm3": 6.84, "volume_Å3_per_atom": 18.24, "magnetic_order": "none", "dimensions_of_bonding": 3, "is_polar": false, "nearest_neighbours_Å": {"Sc–Rh": 2.79, "Sc–Ag": 2.96}, "neighbours": {"Sc": "4 Rh at 2.79 Å, 4 Ag at 2.96 Å and 5 Sc (1 at 3.19 and 4 at 3.24 Å)", "Rh": "8 Sc at 2.79 Å and 4 Rh at 3.24 Å", "Ag": "8 Sc at 2.96 Å and 4 Ag at 3.24 Å"}, "shortest_distances_of_other_pairs_Å": {"Rh–Ag": 3.47}, "lowest_mixture_of_other_formulas": [{"formula": "Sc5Rh4Ag", "space_group": "P4/mmm", "share_of_atoms": 0.625, "formation_energy_eV_per_atom": -0.912, "structure_is_from": "OQMD"}, {"formula": "ScAg", "space_group": "Pm-3m", "share_of_atoms": 0.375, "formation_energy_eV_per_atom": -0.266, "structure_is_from": "the Materials Project"}], "energy_above_that_mixture_meV_per_atom": 12}, "notes_on_the_results": {"notes": ["The crystal's relaxation began in space group Pmmm with 4 atoms in the primitive cell, and ended within 0.03 Å of the higher symmetry of space group P4/mmm.", "Learned potentials relaxed some other structures of this formula and put them higher, and DFT didn't calculate them, so one may still be lower. The nearest is in space group Fm-3m, and is estimated to lie about 35 meV per atom higher.", "The relaxed crystal is itself among the listed phases, one from Alexandria.", "No lower state came from starting with parallel or opposed spins."]}, "run_times": {"relaxation_and_ground_state": ["The learned potential PET-MAD, first guess at the structure, which DFT may not use (4 atoms): 16 s on 4 vCPUs (AMD EPYC).", "r²SCAN single point, 12 runs: from 6 s (4 atoms, 448 k-points, light settings) to 20 s (8 atoms, 224 k-points, spin-polarised, light settings) on 4 vCPUs (AMD EPYC), summing to 2.5 min.", "r²SCAN relaxation (4 atoms, 504 k-points, 8 steps): 17 s on 4 vCPUs (AMD EPYC).", "r²SCAN relaxation (4 atoms, 2,940 k-points, 6 steps): 20 s on 16 vCPUs (AMD EPYC).", "r²SCAN single point with band energies (4 atoms, 576 k-points, bands at 270 k-points): 10 s on 4 vCPUs (AMD EPYC).", "Together these used 18 vCPU-minutes."]}}